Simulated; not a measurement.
{"formula": "C5H8NO8PSr2", "space_group": "P-1", "property": "one free layer's structure and bands, and the energy to peel it off the crystal", "method": {"name": "r²SCAN+rVV10, with HSE06 for the gap that is marked so", "program": "dft", "known_error": "In our tests its exfoliation energies lay within the wide scatter of measurements for three crystals and 35% under the one measurement for a fourth, the gaps of 11 monolayers were on average a fifth narrower than tunnelling spectra give on a substrate (which itself narrows them), and the ionisation energies of three dichalcogenides were within 0.15 eV of the usual values on a substrate, so that with the narrow gaps their affinities came out 0.4 to 0.6 eV too large, while wide-gap BN's ionisation energy was 1.5 eV too small. Those tests were all without HSE06."}, "notes": ["The layers touch through hydrogen atoms and may be held by hydrogen bonds, which hold none of the crystals in our tests.", "Here k is in the reciprocal vectors of the layer's cell.", "The layer's values leave out spin–orbit coupling.", "The shortest contact between the crystal's layers is O–H.", "The layer was relaxed with about 14 Å of vacuum between its images, keeping its symmetry, and wasn't tested for distortions or unstable vibrations. Its cell is converged to about 0.3% by its stress, with any steps made between relaxations in fixed cells.", "The space group and the ground state are the bulk crystal's, as are the sizes of the errors in the later notes, though their warnings about the method hold for the layer too.", "The remaining notes are on the crystal's structure and ground state.", "The gap in r²SCAN+rVV10 is typically 20 to 30% too narrow, by our tests."], "caution": "Some of these results are doubtful; see the notes after them.", "values": {"exfoliation_energy_meV_per_Å2": 23.1, "exfoliation_energy_meV_per_atom": 22, "layer_band_gap_eV": 4.94, "layer_gap_is_direct": null, "layer_least_direct_gap_eV": 4.95, "layer_least_direct_gap_at": "k = (0.5, −0.5)", "layer_band_gap_hse06_eV": 5.88, "layer_ionisation_energy_eV": 6.19, "layer_electron_affinity_eV": 1.25, "layer_magnetic_order": "none", "layer_thickness_between_outermost_nuclei_Å": 10.43, "layer_strain_when_freed_percent": {"least": -0.2, "greatest": 0.2}, "layer_spacing_in_the_crystal_Å": 10.92, "shortest_contact_between_layers_Å": 1.8}, "structure": {"free_layer": {"layer_group_in_its_standard_setting": "p-1", "cell": {"a": 6.805, "b": 7.165, "gamma": 95.01}, "columns": ["element", "x", "y", "height_Å"], "atoms": [["Sr", 0.6027, 0.6782, -1.585], ["Sr", 0.8357, 0.1796, -0.869], ["Sr", 0.1643, 0.8204, 0.869], ["Sr", 0.3973, 0.3218, 1.585], ["C", 0.9447, 0.18, -4.244], ["C", 0.8628, 0.9784, -3.944], ["C", 0.1125, 0.4653, -3.277], ["C", 0.2497, 0.1642, -3.067], ["C", 0.0853, 0.5628, -1.941], ["C", 0.9147, 0.4372, 1.941], ["C", 0.7503, 0.8358, 3.067], ["C", 0.8875, 0.5347, 3.277], ["C", 0.1372, 0.0216, 3.944], ["C", 0.0553, 0.82, 4.244], ["P", 0.3645, 0.1586, -1.428], ["P", 0.6355, 0.8414, 1.428], ["O", 0.8038, 0.8819, -4.929], ["O", 0.627, 0.5784, -4.046], ["O", 0.8561, 0.9249, -2.735], ["O", 0.499, 0.001, -1.511], ["O", 0.2211, 0.6747, -1.492], ["O", 0.9209, 0.5246, -1.37], ["O", 0.4904, 0.3406, -1.07], ["O", 0.1949, 0.1264, -0.415], ["O", 0.8051, 0.8736, 0.415], ["O", 0.5096, 0.6594, 1.07], ["O", 0.0791, 0.4754, 1.37], ["O", 0.7789, 0.3253, 1.492], ["O", 0.501, 0.999, 1.511], ["O", 0.1439, 0.0751, 2.735], ["O", 0.373, 0.4216, 4.046], ["O", 0.1962, 0.1181, 4.929], ["N", 0.0693, 0.2614, -3.164], ["N", 0.9307, 0.7386, 3.164], ["H", 0.0211, 0.1815, -5.213], ["H", 0.5488, 0.5197, -4.753], ["H", 0.6987, 0.6959, -4.462], ["H", 0.8181, 0.2632, -4.358], ["H", 0.007, 0.5217, -3.96], ["H", 0.3604, 0.2144, -3.819], ["H", 0.2612, 0.5026, -3.664], ["H", 0.2116, 0.0155, -3.265], ["H", 0.7884, 0.9845, 3.265], ["H", 0.7388, 0.4974, 3.664], ["H", 0.6395, 0.7856, 3.819], ["H", 0.993, 0.4783, 3.96], ["H", 0.1819, 0.7368, 4.358], ["H", 0.3013, 0.3041, 4.462], ["H", 0.4512, 0.4803, 4.753], ["H", 0.9789, 0.8185, 5.213]], "relaxed_in": "r²SCAN+rVV10"}, "bulk_crystal": {"cell": {"a": 6.816, "b": 7.151, "c": 11.318, "alpha": 95.36, "beta": 103.65, "gamma": 95.05}, "sites": [["Sr", "2i", 0.0421, 0.1518, 0.3569], ["Sr", "2i", 0.3037, 0.6655, 0.4197], ["C", "2i", 0.2289, 0.4062, 0.1359], ["C", "2i", 0.293, 0.6045, 0.1083], ["C", "2i", 0.3611, 0.3835, 0.7813], ["C", "2i", 0.4853, 0.9109, 0.1976], ["C", "2i", 0.49, 0.9698, 0.6794], ["P", "2i", 0.1879, 0.3648, 0.6308], ["O", "2i", 0.048, 0.1769, 0.596], ["O", "2i", 0.0508, 0.9817, 0.8645], ["O", "2i", 0.0564, 0.5237, 0.6389], ["O", "2i", 0.1507, 0.2849, 0.0449], ["O", "2i", 0.2511, 0.3771, 0.246], ["O", "2i", 0.3209, 0.3822, 0.539], ["O", "2i", 0.3368, 0.851, 0.6377], ["O", "2i", 0.3677, 1.0015, 0.3734], ["N", "2i", 0.4515, 0.7078, 0.2091], ["H", "2i", 0.0221, 0.1106, 0.096], ["H", "2i", 0.1002, 0.0929, 0.9238], ["H", "2i", 0.1567, 0.6782, 0.0943], ["H", "2i", 0.2786, 0.342, 0.8492], ["H", "2i", 0.3379, 0.5934, 0.021], ["H", "2i", 0.3501, 0.9526, 0.1369], ["H", "2i", 0.3849, 0.0556, 0.8409], ["H", "2i", 0.4034, 0.5363, 0.8008]], "relaxed_in": "r²SCAN+rVV10", "starting_structure": "a measured one from the Crystallography Open Database"}}, "ground_state": {"method": "r²SCAN+rVV10", "program": "dft", "energy_above_hull_meV_per_atom": 146, "magnetic_order": "none"}, "notes_on_the_results": {"notes": ["The layer's gap comes out indirect, with its valence top at Γ and its conduction bottom at k = (0.5, −0.5), but by under 0.1 eV, too little for the method to settle.", "In HSE06, by the DFT code, at the same positions and without spin–orbit coupling, the layer's gap is 5.88 eV, direct or nearly so. The crystal's gap in HSE06 is 5.86 eV."]}, "run_times": {"this_property": ["r²SCAN+rVV10 single point, 14 runs (50 atoms): from 13 s to 21 s (both of those: 48 k-points) on 16 vCPUs (AMD EPYC), summing to 4.0 min.", "r²SCAN+rVV10 relaxation in a fixed cell, 8 runs (50 atoms): from 30 s (16 k-points, cell with vacuum, 7 steps) to 56 s (48 k-points, 11 steps) on 16 vCPUs (AMD EPYC), summing to 5.4 min.", "r²SCAN+rVV10 single point with band energies, 2 runs (50 atoms, 16 k-points, cell with vacuum): 52 s (bands at 49 k-points) and 70 s (bands at 45 k-points) on 16 vCPUs (AMD EPYC).", "HSE06 single point with band energies (50 atoms, 9 k-points, bands at 3 k-points, cell with vacuum): 45 s on 32 vCPUs (AMD EPYC).", "HSE06 single point with band energies (50 atoms, 12 k-points, bands at 1 k-point): 20 s on 16 vCPUs (AMD EPYC).", "Together these used 3.5 vCPU-hours."]}}